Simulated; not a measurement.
{"formula": "CaRhSn", "space_group": "Pnma", "property": "plasma frequency and Fermi velocity", "method": {"name": "r²SCAN", "program": "The DFT code and BoltzTraP2 26.3.1", "known_error": "In our tests on 28 metals, its plasma frequencies missed the measured ones by 13% in the median and were mostly too high, most of all in the magnets Fe and FeSn, at 1.7 and 2.6 times the measured."}, "notes": ["BoltzTraP2 interpolated the bands from 2430 irreducible k-points. The sums over the Fermi surface are at 300 K, without spin–orbit coupling. The plasma frequency is Drude's, unscreened. All electrons are taken to have one mean free path λ, which isn't calculated. Correlations that make electrons heavier are left out."], "caution": "The crystal's structure or ground state is in some doubt; see the notes after the results.", "values": {"plasma_frequency_eV": 3.94, "rms_fermi_velocity_1e5_m_per_s": 4.73, "resistivity_times_mean_free_path_1e-16_ohm_m2": 15.7, "lowest_plasma_frequency_eV": 3.08, "highest_plasma_frequency_eV": 4.8, "resistivity_times_mean_free_path_along_best_axis_1e-16_ohm_m2": 10.7, "resistivity_times_mean_free_path_along_worst_axis_1e-16_ohm_m2": 25.7}, "structure": {"cell": {"a": 7.278, "b": 4.53, "c": 7.92}, "sites": [["Ca", "4c", 0.0214, 0.25, 0.1816], ["Rh", "4c", 0.2909, 0.25, 0.8901], ["Sn", "4c", 0.1617, 0.25, 0.5726]], "relaxed_in": "r²SCAN", "starting_structure": "a calculated one from the Alexandria database"}, "ground_state": {"method": "r²SCAN", "program": "dft", "energy_above_hull_meV_per_atom": 26, "magnetic_order": "none"}, "notes_on_the_results": {"notes": ["The plasma frequency is 4.80 eV along b, 3.76 along a and 3.08 along c, with a root mean square of 3.94. On their own k-mesh, these sums have 0.58 states per eV and atom at the Fermi level.", "The resistivity times λ is 10.7 × 10⁻¹⁶ Ω m² along b, 16.9 along a and 25.7 along c, with a harmonic mean of 15.7.", "The remaining notes are on the crystal's structure and ground state.", "Started from a learned potential's guess instead, DFT relaxes the crystal into another form, with space group Pnma and 21.98 Å³ per atom, which is 26 meV per atom lower.", "The crystal lies 26 meV per atom above another structure of this formula, one from OQMD in space group Pnma too, with much the same sites."]}, "run_times": {"this_property": ["r²SCAN single point with band energies, 10 runs (12 atoms, 168 k-points): from 14 s (bands at 63 k-points) to 38 s (bands at 1,215 k-points) on 16 vCPUs, summing to 3.9 min.", "BoltzTraP2, band interpolation and Boltzmann transport, 5 runs (12 atoms, 8 bands): from 4 s (63 irreducible k-points) to 38 s (2,430 irreducible k-points) on 4 vCPUs (AMD EPYC), summing to 58 s.", "Together these used 67 vCPU-minutes."]}}